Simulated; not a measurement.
{"series": "The residual resistivity of amorphous Mo–Si–O with about 40 at.% O", "what_changes": "the share of Si, in place of Mo", "about": "These values are gathered from the members' own records, and the series may have further members that aren't given here. A pair of members is compared in the methods that have both. The methods disagree on it if two put it in opposite orders, each by more than any stated margin, and it's otherwise too close to tell if one is within that margin. Signs are counted likewise. A percentage is null where the mean size is within the margin. Agreement between methods doesn't show that they're right.", "quantities": [{"quantity": "the residual resistivity, in µΩ·cm", "methods_and_checks": ["The Kubo–Greenwood formula on plane-wave DFT in VASP, with our own extrapolation from an added scattering rate η to none, in three glasses of about 140 atoms that a learned potential quenched, with their atoms at rest after relaxations by a learned potential and then PBEsol. The cells' scatter leaves a value unsure by several per cent or more, in all the methods alike, so close members' order is unsure. We haven't tested the size of the glass's cell, or the speed of its quench. This method missed its lab check on glasses. r²SCAN (or PBEsol, for one with moments) was off by a factor of 1.5 on average, where our limit for passing is 1.35, against the measured resistivities of 14 amorphous alloys of transition metals with Si, Al or N. It was too low for 12 of them, and sevenfold too low for the richest in Si. It also put two of Ti with Si in the wrong order, among three pairs that differ only in composition. All were of two elements, only one had N, and none had Cu, Ru, Rh, Ir, B, C, O or two transition metals."], "members": [{"member": "12.1 at.% Si", "note": "Above about 300 µΩ·cm, localisation and the functionals' too small gaps matter, so the true value may be far higher. Its elements have begun to part, on the scale of the whole cell, so the value may depend on the cell's size.", "r²SCAN": 449.0, "PBEsol": 405.0, "LDA": 401.0}, {"member": "24.3 at.% Si", "note": "Above about 300 µΩ·cm, localisation and the functionals' too small gaps matter, so the true value may be far higher. In our lab check, glasses with 65% of Si or more came out too low, by up to sevenfold. Its elements have begun to part, on the scale of the whole cell, so the value may depend on the cell's size.", "r²SCAN": 578.0, "PBEsol": 541.0, "LDA": 536.0}], "agreement": {"margin": 10.0, "all methods": {"on_each_member's_sign": {"agree": 2, "disagree": 0}, "on_each_pair's_order": {"agree": 1, "disagree": 0}}, "PBEsol against r²SCAN": {"on_each_member's_sign": {"agree": 2, "disagree": 0}, "on_each_pair's_order": {"agree": 1, "disagree": 0}, "mean_difference": -40.5, "mean_absolute_difference_as_percent_of_the_mean_size": 7.9, "mean_absolute_difference_in_changes_between_members_as_percent_of_their_mean_size": 5.4}, "LDA against r²SCAN": {"on_each_member's_sign": {"agree": 2, "disagree": 0}, "on_each_pair's_order": {"agree": 1, "disagree": 0}, "mean_difference": -45.0, "mean_absolute_difference_as_percent_of_the_mean_size": 8.8, "mean_absolute_difference_in_changes_between_members_as_percent_of_their_mean_size": 4.7}}}]}